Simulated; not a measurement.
{"formula": "CsKHgBr4", "space_group": "P2_1/m", "property": "band gap", "method": {"name": "HSE06, without phonons or spin–orbit coupling, but for the values that name the coupling", "program": "dft", "known_error": "In our tests on 150 semiconductors to which it gave 1 to 4 eV, HSE06 missed the measured gap by 0.3 eV on average, and was up to about 1 eV too narrow in ionic ones."}, "notes": ["The change that spin–orbit coupling makes to the gap is from HSE06 made self-consistent with it.", "In our tests on 16 gaps under 4 eV, HSE06 with the coupling was 0.2 eV narrower than measured on average, and it can be 1 eV narrower in an ionic crystal."], "structure": {"cell": {"a": 7.4, "b": 7.555, "c": 9.772, "beta": 108.86}, "sites": [["Cs", "2e", 0.2573, 0.25, 0.4411], ["K", "2e", 0.2719, 0.25, 0.9434], ["Hg", "2e", 0.7219, 0.25, 0.8185], ["Br", "2e", 0.9005, 0.25, 0.6263], ["Br", "2e", 0.9338, 0.25, 0.0892], ["Br", "4f", 0.4743, 0.5151, 0.7658]], "relaxed_in": "r²SCAN+rVV10", "starting_structure": "a calculated one from the Alexandria database"}, "values": {"band_gap_eV": 3.47, "gap_type": "direct", "valence_top_at": "Γ", "conduction_bottom_at": "Γ", "least_direct_gap_eV": 3.47, "band_gap_with_spin_orbit_eV": 3.39, "least_direct_gap_with_spin_orbit_eV": 3.39}, "ground_state": {"method": "r²SCAN+rVV10", "program": "dft", "energy_above_hull_meV_per_atom": 16, "band_gap_eV": 2.73, "band_gap_with_spin_orbit_eV": 2.67, "magnetic_order": "none"}, "run_times": {"this_property": ["HSE06 single point with band energies (14 atoms, 3×3×3 k-mesh, bands at 5 k-points): 23 s on 32 vCPUs (Intel Xeon).", "HSE06 single point (14 atoms, 12 k-points): 23 s on 16 vCPUs (Intel Xeon).", "HSE06+SOC single point (14 atoms, 12 k-points): 2.0 min on 16 vCPUs (Intel Xeon).", "Together these used 51 vCPU-minutes."]}}